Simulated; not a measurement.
{"formula": "CdGeAsP", "space_group": "I2_12_12_1", "property": "large polarons", "method": {"name": "r²SCAN, by Fröhlich's model and Feynman's solution of it, from the band masses, the Born charges and the vibrations at Γ", "program": "dft", "known_error": "In our tests on six simple semiconductors and halides, the electrons' coupling lay within 20% of the value that follows from measurements in five (listed by Devreese, arXiv:cond-mat/0004497) and was half of it in CuCl (whose measured phonon we took from memory), and holes, edges of d or f bands and compounds of Pb, Bi or Po weren't tested."}, "notes": ["Spin–orbit coupling is left out. Where an edge is made of the levels of As, other than s levels, it can change that carrier's mass severalfold, and the other values change with the mass.", "Masses are in electron masses, at the polar phonons' energy from each band edge, and α is the Fröhlich coupling. The model leaves out short-range forces, which can trap a carrier whatever its α."], "caution": "Some of these results are doubtful; see the notes after them.", "structure": {"cell": {"a": 5.821, "b": 5.907, "c": 11.077}, "sites": [["Cd", "4c", 0, 0.25, 0.1162], ["Ge", "4c", 0, 0.25, 0.622], ["As", "4a", 0.2748, 0, 0.25], ["P", "4b", 0.25, 0.5369, 0]], "relaxed_in": "r²SCAN", "starting_structure": "a calculated one from the Materials Project"}, "values": {"electron_frohlich_coupling": 0.068, "electron_polaron_binding_meV": 2.2, "electron_polaron_mass_m_e": 0.062, "hole_frohlich_coupling": 0.131, "hole_polaron_binding_meV": 4.1, "hole_polaron_mass_m_e": 0.21, "mean_longitudinal_polar_phonon_meV": 32}, "ground_state": {"method": "r²SCAN", "program": "dft", "energy_above_hull_meV_per_atom": 6, "magnetic_order": "none"}, "notes_on_the_results": {"notes": ["ε∞ is 12.39 and ε₀ is 14.8, and 1/ε∞ − 1/ε₀, as a mean over directions, is 0.0132. The longitudinal polar modes that screen most lie between 20 and 45 meV.", "Electrons, at Γ: the conductivity mass is 0.061, and α uses ⟨√m⟩² = 0.059. Summed over the polar modes, α is 0.07, and with a mean phonon of 32 meV the length √(ħ/2mω) is 45.2 Å. The polaron is bound by 2.2 meV, and its mass is 0.062.", "Holes, at Γ: the conductivity mass is 0.20, and α uses ⟨√m⟩² = 0.21. Summed over the polar modes, α is 0.13, and with a mean phonon of 32 meV the length √(ħ/2mω) is 24.1 Å. The polaron is bound by 4.1 meV, and its mass is 0.21. With the band's anisotropy, the coupling adds to the polaron's mass, to first order, as α = 0.17 would in a round band. By direction and band, the masses run from about 0.049 to 0.43 or more, so one mass stands for them only roughly.", "Each band within 0.12 eV of an edge is calculated out to 0.4 Å⁻¹ from it, and interpolated smoothly between the calculated directions. The conductivity mass is from the carriers' mean squared speed in those bands, by Boltzmann's weights. Their kT is set to two fifths of the phonons' energy, so that a parabolic band's current would be carried at that energy.", "For the coupling and the range of masses, a band is taken as a parabola in each direction, which understates α and the polaron's mass where it flattens further out. Where it doesn't reach the phonons' energy, the parabola is fitted where it comes nearest to that, and is rough. In the coupling, a split-off band counts by its Boltzmann factor at 300 K, or is left out if it's over 0.04 eV away and flat in some direction. A polaron's mass is the conductivity mass times the factor that Feynman's whole solution gives for the ellipsoid that best fits its band.", "With so narrow a calculated gap, ε∞ and a light band's mass can be far off, and the polarons' values with them.", "The remaining notes are on the crystal's structure and ground state.", "At its size, the gap in r²SCAN is typically 20 to 40% too narrow, by our tests, and can be under half the real one."]}, "run_times": {"this_property": ["r²SCAN DFPT Γ-point phonons, permittivity and Born charges with their ground state (8 atoms, 200 k-points, further k-points of its own for the field's response): 2.5 min on 16 vCPUs (AMD EPYC).", "r²SCAN single point with band energies (8 atoms, 128 k-points, bands at 56 k-points): 19 s on 4 vCPUs (AMD EPYC).", "Together these used 42 vCPU-minutes."]}}